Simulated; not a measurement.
{"material": "amorphous SiO₂/largely crystalline HfO₂ with an oxide layer of 75% Po and 25% Ta", "family": "dipole layers between amorphous silica and largely crystalline hafnia", "design": {"dopant": "Po", "codopant": "Ta", "share": 25}, "added_cations_1e14_per_cm2": {"Po": 5.44, "Ta": 1.81}, "method": "Learned potentials made this structure. NEP89 quenched the two films, and PET-MAD relaxed them, and then, with every mass set to 25 u, melted the middle of the stack at 5000 K, held it at 3200 K for 4.5 ps, cooled it to 1400 K in 9 ps and then to 100 K, and relaxed it. r²SCAN at 500 eV (PAW, Γ point, dipole correction) then relaxed it for up to 12 steps, towards 0.12 eV/Å. Atoms tagged 0 stayed where the potentials put them, and those tagged 2 moved as one body. The undoped stacks' and crystalline oxides' values were calculated beforehand in the DFT code, with the same PAW files. A threshold shift is the vacuum step of a blank, which is the same stack with a layer of HfO₂, less this stack's.", "check_against_measurements": "This method missed its check: for six elements, differences between mean shifts were 0.32 V off, where 0.25 was allowed and predicting no change gives 0.44. That supports a large change's direction, and not its size. The other quantities are unchecked. No measured shift was compared for Po.", "limits": "There is no silicon channel, gate metal or fixed charge, and the layer was put at the interface by hand. The potentials have no explicit long-range electrostatics. PET-MAD's energies favour large dipoles more than r²SCAN's do, so it probably exaggerates differences between layers. The slab's free faces can set its gap. The melt's height is fixed by an assumed volume for each oxide, which the added thickness mostly repeats.", "note": "This is one small glass. Its step scatters from glass to glass by 0.6 to 1.2 V, depending on the layer, so only the mean of many is a prediction. A state's shares are as the DFT code divides it among the atoms, and another division would give other shares.", "zero_of_the_shifts": "The blank only adds HfO₂ to HfO₂, which should shift nothing, yet its vacuum step lies 0.26 ± 0.05 V from that of the stack with no layer, for an unknown cause. So the zero of these shifts is unsure by about that much, and those from the blank were mostly more negative than the measured ones.", "threshold_shift_of_all_cells_V": {"mean": -0.857, "standard_error": 0.063, "cells": 126, "mean_from_the_stack_with_no_layer": -0.587}, "left_out_of_the_mean_because": "the gap was under 0.2 eV", "r2SCAN": {"vacuum_step_hafnia_less_silica_eV": 1.214, "slab_gap_eV": 0.044, "highest_filled_state_shares": {"Si": 0.0, "O": 0.94, "Hf": 0.05, "Ta": 0.0, "Po": 0.0}, "lowest_empty_state_shares": {"Si": 0.03, "O": 0.43, "Hf": 0.0, "Ta": 0.0, "Po": 0.54}, "threshold_shift_V": -3.146, "largest_force_left_eV_per_angstrom": 0.335, "dopants": {"Po": {"effective_coordination_number": 3.68, "oxygen_bond_angstrom": 2.079, "share_of_its_oxygens_on_Si": 0.29, "share_of_its_oxygens_on_Hf": 0.57}, "Ta": {"effective_coordination_number": 4.89, "oxygen_bond_angstrom": 1.949, "share_of_its_oxygens_on_Si": 0.17, "share_of_its_oxygens_on_Hf": 0.58}}, "Si_O_Si_bridges": 42, "oxygens_on_one_Si": 12, "O_O_bonds": 0}, "structure_from_the_learned_potentials": {"cell_angstrom": [10.5, 10.5, 30.0], "elements": "Si O O O O Si Si O O O Si O Si O O Si Si O Si Si O O O O O O O Si O O Si O O O O O O O Si O Si Si O O Si O Si O O O O Si O O O O Si O O O Si O O Si O O Si O O Si Si Si O Hf Hf O O O O O O O O Hf O Hf O O O O O Hf O Hf O Hf O O O O O Hf Hf O O Hf Hf O O O O O Hf Hf O O O O Hf Hf O O O O Hf Hf O O O O Hf Hf O O Hf Hf O Hf Hf O O O Hf O O O O O Ta O O O O O Po O Ta O O O Po Po O Po O O O Po Po", "tags": "0000010110110111001010101011001011000011011001010110110111100001101001002212221211111122212121211221211122121112221111221221121112222221122122111111111111111111111111111", "positions_angstrom": [[2.89, 8.423, 5.953], [7.888, 6.806, 6.302], [8.286, 2.009, 7.28], [9.665, 8.575, 5.805], [4.387, 8.602, 5.378], [10.498, 9.662, 12.534], [6.776, 9.222, 8.835], [4.352, 4.027, 9.556], [0.661, 5.428, 12.822], [8.072, 8.752, 7.971], [5.123, 7.7, 19.74], [0.525, 6.21, 10.323], [1.938, 3.24, 7.02], [7.124, 0.082, 9.56], [8.687, 5.945, 13.37], [9.462, 5.852, 10.073], [1.843, 8.073, 8.494], [3.144, 2.26, 6.541], [8.253, 7.519, 13.525], [1.388, 6.0, 6.495], [5.894, 2.154, 10.717], [4.971, 0.527, 5.788], [1.414, 8.888, 12.442], [1.742, 9.541, 5.596], [9.198, 4.652, 11.156], [8.966, 5.626, 8.49], [8.559, 7.129, 10.5], [9.654, 4.784, 12.784], [0.643, 9.047, 7.953], [0.4, 2.81, 6.716], [10.024, 1.239, 10.395], [2.182, 4.626, 6.258], [4.023, 9.086, 11.945], [0.049, 0.366, 13.586], [7.006, 9.18, 5.543], [5.868, 2.868, 6.232], [1.496, 6.551, 8.027], [10.315, 5.756, 6.198], [2.648, 8.36, 11.562], [6.234, 8.073, 9.854], [8.16, 8.385, 6.377], [7.062, 1.001, 10.893], [8.531, 1.72, 10.874], [10.125, 0.452, 6.326], [8.85, 5.644, 6.866], [0.697, 2.283, 10.848], [0.329, 9.528, 6.416], [2.259, 8.447, 9.978], [4.987, 1.571, 8.292], [10.21, 10.262, 11.021], [2.741, 6.733, 11.785], [9.874, 1.693, 7.297], [3.254, 1.955, 10.272], [6.945, 7.659, 12.497], [2.157, 7.042, 5.518], [6.289, 5.716, 10.795], [7.025, 7.206, 10.986], [2.232, 4.29, 11.086], [9.393, 8.546, 12.978], [5.635, 9.435, 7.708], [4.702, 1.822, 6.699], [6.578, 3.609, 8.594], [3.113, 8.473, 7.57], [1.553, 5.683, 11.51], [8.614, 8.649, 17.504], [1.97, 3.516, 8.605], [1.993, 2.992, 10.167], [10.328, 1.296, 8.782], [8.047, 4.34, 6.402], [4.699, 2.388, 9.669], [7.188, 3.207, 7.124], [5.518, 9.542, 6.095], [3.458, 2.15, 22.794], [10.457, 0.68, 24.187], [10.493, 10.185, 20.498], [6.953, 2.15, 22.799], [5.202, 4.637, 24.564], [5.208, 7.078, 24.615], [8.752, 0.789, 20.712], [5.209, 9.887, 24.56], [6.535, 8.348, 19.128], [7.863, 10.455, 15.631], [3.75, 3.509, 18.746], [3.3, 10.196, 20.402], [1.623, 0.732, 20.62], [0.03, 4.849, 20.448], [10.454, 4.678, 22.607], [10.452, 7.401, 22.802], [10.462, 9.929, 22.603], [3.484, 0.53, 18.618], [1.71, 9.884, 24.558], [6.812, 1.693, 15.886], [3.454, 4.678, 22.609], [3.401, 4.53, 20.468], [10.455, 2.152, 22.801], [8.636, 7.456, 19.275], [4.016, 4.133, 14.716], [3.455, 7.399, 22.804], [8.703, 4.637, 24.563], [5.614, 0.429, 16.883], [6.96, 7.397, 22.796], [3.725, 4.323, 16.835], [6.966, 4.839, 20.473], [8.797, 6.007, 20.762], [1.709, 1.826, 24.611], [3.458, 0.68, 24.186], [5.053, 1.634, 18.583], [8.701, 7.082, 24.622], [7.047, 0.876, 18.9], [10.483, 1.664, 15.93], [8.739, 3.473, 20.838], [3.461, 9.924, 22.604], [6.956, 5.931, 24.191], [8.704, 3.267, 23.089], [5.145, 8.727, 21.032], [1.92, 3.526, 16.085], [1.877, 5.951, 20.309], [8.634, 5.234, 16.541], [6.954, 0.682, 24.19], [8.705, 8.517, 23.087], [3.727, 8.138, 19.028], [1.703, 4.634, 24.563], [8.709, 9.89, 24.555], [6.947, 3.814, 15.082], [1.682, 7.525, 18.967], [1.705, 8.515, 23.087], [10.305, 3.622, 18.728], [1.864, 8.69, 20.854], [5.148, 0.745, 20.549], [5.203, 1.83, 24.617], [5.204, 3.269, 23.089], [5.208, 8.515, 23.088], [1.699, 7.076, 24.617], [6.956, 9.927, 22.606], [10.45, 5.93, 24.192], [6.926, 10.148, 20.494], [7.762, 7.76, 14.997], [1.706, 3.268, 23.087], [3.452, 5.929, 24.194], [1.276, 8.744, 17.301], [8.703, 1.83, 24.616], [6.956, 4.675, 22.608], [8.642, 2.159, 19.123], [10.008, 0.554, 18.51], [5.806, 1.703, 14.024], [9.717, 3.39, 13.578], [10.418, 8.476, 19.437], [8.1, 2.641, 17.086], [4.828, 10.408, 13.18], [5.136, 6.132, 20.184], [1.686, 3.564, 20.998], [6.52, 0.118, 12.094], [3.333, 0.862, 13.46], [5.382, 2.903, 16.898], [5.624, 5.398, 8.917], [5.418, 5.477, 16.851], [7.058, 4.53, 17.204], [5.312, 9.389, 14.612], [8.458, 8.728, 20.92], [7.381, 5.859, 18.679], [6.654, 8.972, 16.328], [0.928, 2.182, 14.329], [2.281, 5.738, 17.557], [5.58, 3.713, 13.637], [6.898, 3.48, 18.994], [5.224, 3.691, 21.038], [10.398, 6.197, 18.672], [0.317, 4.792, 17.055], [10.189, 9.93, 16.792]]}, "structure_after_r2SCAN": {"cell_angstrom": [10.5, 10.5, 30.0], "elements": "Si O O O O Si Si O O O Si O Si O O Si Si O Si Si O O O O O O O Si O O Si O O O O O O O Si O Si Si O O Si O Si O O O O Si O O O O Si O O O Si O O Si O O Si O O Si Si Si O Hf Hf O O O O O O O O Hf O Hf O O O O O Hf O Hf O Hf O O O O O Hf Hf O O Hf Hf O O O O O Hf Hf O O O O Hf Hf O O O O Hf Hf O O O O Hf Hf O O Hf Hf O Hf Hf O O O Hf O O O O O Ta O O O O O Po O Ta O O O Po Po O Po O O O Po Po", "tags": "0000010110110111001010101011001011000011011001010110110111100001101001002212221211111122212121211221211122121112221111221221121112222221122122111111111111111111111111111", "positions_angstrom": [[2.89, 8.423, 5.953], [7.888, 6.806, 6.302], [8.286, 2.009, 7.28], [9.665, 8.575, 5.805], [4.387, 8.602, 5.378], [10.468, 9.69, 12.569], [6.776, 9.222, 8.835], [4.35, 4.02, 9.548], [0.67, 5.534, 12.81], [8.072, 8.752, 7.971], [4.716, 7.85, 19.61], [0.546, 6.195, 10.291], [1.938, 3.24, 7.02], [7.1, 0.065, 9.59], [8.698, 6.047, 13.428], [9.476, 5.864, 10.088], [1.843, 8.073, 8.494], [3.144, 2.26, 6.541], [8.176, 7.601, 13.55], [1.388, 6.0, 6.495], [5.882, 2.158, 10.698], [4.971, 0.527, 5.788], [1.349, 8.838, 12.428], [1.742, 9.541, 5.596], [9.19, 4.716, 11.212], [8.966, 5.626, 8.49], [8.581, 7.162, 10.467], [9.661, 4.886, 12.846], [0.643, 9.047, 7.953], [0.4, 2.81, 6.716], [10.016, 1.247, 10.406], [2.182, 4.626, 6.258], [3.945, 9.232, 11.844], [0.035, 0.381, 13.604], [7.006, 9.18, 5.543], [5.868, 2.868, 6.232], [1.496, 6.551, 8.027], [10.315, 5.756, 6.198], [2.614, 8.407, 11.551], [6.241, 8.033, 9.807], [8.16, 8.385, 6.377], [7.043, 1.0, 10.927], [8.514, 1.72, 10.857], [10.125, 0.452, 6.326], [8.85, 5.644, 6.866], [0.663, 2.331, 10.836], [0.329, 9.528, 6.416], [2.227, 8.478, 9.962], [4.987, 1.571, 8.292], [10.221, 10.28, 11.026], [2.779, 6.774, 11.72], [9.874, 1.693, 7.297], [3.229, 1.954, 10.26], [6.904, 7.633, 12.456], [2.157, 7.042, 5.518], [6.364, 5.678, 10.731], [7.048, 7.197, 10.958], [2.248, 4.311, 11.094], [9.312, 8.606, 12.96], [5.635, 9.435, 7.708], [4.702, 1.822, 6.699], [6.578, 3.609, 8.594], [3.113, 8.473, 7.57], [1.576, 5.72, 11.507], [8.191, 8.857, 17.447], [1.97, 3.516, 8.605], [1.978, 3.012, 10.184], [10.328, 1.296, 8.782], [8.047, 4.34, 6.402], [4.68, 2.376, 9.674], [7.188, 3.207, 7.124], [5.518, 9.542, 6.095], [3.043, 2.295, 22.673], [10.042, 0.824, 24.066], [10.102, 10.296, 20.382], [6.538, 2.294, 22.678], [4.788, 4.782, 24.443], [4.794, 7.223, 24.494], [8.357, 0.924, 20.616], [4.794, 10.031, 24.439], [6.118, 8.486, 18.973], [7.53, 10.635, 15.509], [3.386, 3.687, 18.594], [2.896, 10.371, 20.296], [1.214, 0.884, 20.507], [-0.356, 4.996, 20.364], [10.04, 4.822, 22.486], [10.037, 7.546, 22.681], [10.048, 10.074, 22.482], [3.096, 0.7, 18.492], [1.295, 10.029, 24.437], [6.485, 1.852, 15.783], [3.04, 4.823, 22.487], [3.004, 4.686, 20.348], [10.041, 2.297, 22.68], [8.239, 7.604, 19.163], [3.732, 4.414, 14.537], [3.041, 7.544, 22.683], [8.289, 4.782, 24.441], [5.295, 0.572, 16.781], [6.545, 7.542, 22.674], [3.334, 4.543, 16.716], [6.561, 4.958, 20.364], [8.42, 6.157, 20.628], [1.295, 1.97, 24.489], [3.044, 0.824, 24.064], [4.666, 1.799, 18.476], [8.287, 7.226, 24.501], [6.661, 1.02, 18.797], [10.523, 1.648, 15.993], [8.292, 3.617, 20.726], [3.047, 10.068, 22.482], [6.541, 6.076, 24.07], [8.289, 3.412, 22.968], [4.734, 8.876, 20.896], [1.703, 3.634, 15.87], [1.457, 6.095, 20.153], [8.344, 5.351, 16.467], [6.54, 0.826, 24.068], [8.29, 8.662, 22.966], [3.336, 8.267, 18.871], [1.288, 4.778, 24.442], [8.295, 10.035, 24.434], [6.706, 3.998, 14.972], [1.316, 7.666, 18.789], [1.29, 8.66, 22.965], [9.878, 3.744, 18.661], [1.471, 8.854, 20.698], [4.749, 0.91, 20.423], [4.789, 1.975, 24.496], [4.79, 3.414, 22.968], [4.794, 8.66, 22.967], [1.285, 7.221, 24.495], [6.541, 10.072, 22.485], [10.036, 6.074, 24.071], [6.528, 10.302, 20.394], [7.578, 7.924, 14.961], [1.292, 3.412, 22.966], [3.038, 6.074, 24.073], [0.928, 8.933, 17.171], [8.289, 1.975, 24.495], [6.542, 4.82, 22.486], [8.253, 2.275, 19.045], [9.63, 0.685, 18.408], [5.551, 1.918, 13.853], [9.752, 3.523, 13.675], [10.03, 8.585, 19.299], [7.793, 2.766, 16.97], [4.647, 10.592, 13.127], [4.74, 6.281, 20.054], [1.289, 3.718, 20.859], [6.487, 0.153, 12.137], [3.098, 0.97, 13.408], [5.072, 3.085, 16.756], [5.618, 5.371, 8.925], [5.103, 5.645, 16.694], [6.67, 4.664, 17.107], [4.999, 9.536, 14.525], [8.051, 8.874, 20.78], [7.008, 5.978, 18.552], [6.374, 9.138, 16.289], [0.96, 2.274, 14.404], [1.937, 5.906, 17.403], [5.327, 3.957, 13.556], [6.483, 3.611, 18.854], [4.822, 3.833, 20.894], [10.004, 6.326, 18.472], [-0.19, 4.912, 16.988], [9.869, 10.109, 16.681]]}, "run_times": ["melt and quench of 2 cells with the learned potential PET-MAD, 64 runs (169 atoms): 2,143 to 4,948 s each on 4 vCPUs (AMD EPYC, Intel Xeon).", "r²SCAN relaxation, 128 runs (169 atoms): 543 to 2,041 s each on 16 vCPUs (AMD EPYC, Intel Xeon).", "HSE06 single point, 4 runs (169 atoms): 779 to 1,603 s each on 16 vCPUs (AMD EPYC)."]}